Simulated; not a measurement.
{"formula": "Cs2RuBr6", "space_group": "Fm-3m", "property": "magnetocrystalline anisotropy and orbital moments", "method": {"name": "r²SCAN with spin–orbit coupling, by second variation with a local stand-in for r²SCAN's exchange–correlation kernel in the spins' response", "program": "dft", "known_error": "Our tests hardly cover such a crystal, and so don't give its error."}, "notes": ["In the calculated order, spins are opposed in half of the Ru–Ru pairs at 7.48 Å and in all at 10.57 Å. The real crystal's pattern can be another.", "Orbital moments are means over a site's atoms, within atomic spheres, in second variation, and positive where parallel to the atom's spin.", "With 4d and 5d ions we have set three insulators against measurements, whose sizes are uncertain by a factor of two or three. For SrRu₂O₆ and NaOsO₃ r²SCAN gave the measured easy axis, but a smaller size, by up to about five times, or fifteen with canting left out. For (NH₄)₂ReF₆, with rubidium standing in for its ammonium, it gave about twice the size that a powder's susceptibility suggests, and the other sign.", "The finest k-mesh has 192 points, with 311 empty bands and a smearing of 0.05 eV.", "The anisotropy is for 0 K, and includes the dipolar energy. We haven't tested the orbital moments against measurements.", "The remaining notes are on the crystal's structure and ground state.", "Without a U, the gap in r²SCAN+rVV10 of a compound with moments on an open d shell can be several times too narrow.", "r²SCAN+rVV10 can choose the wrong magnetic order, or give one to a crystal that really has none."], "caution": "Some of these results are doubtful; see the notes after them.", "values": {"anisotropy_constant_MJ_per_m3": 0.36, "anisotropy_energy_meV_per_magnetic_atom": 0.67, "easy_axis": "[1 0.14 −1]", "hard_axis": "[101]", "direction_is_clear_of_the_known_error": null, "orbital_moments_μB": {"spins along [1 0.14 −1]": {"Ru": 0.155, "Br": 0.008}, "spins along [−0.07 1 0.07]": {"Ru": 0.179, "Br": 0.007}}}, "structure": {"cell": {"a": 10.572}, "sites": [["Cs", "8c", 0.25, 0.25, 0.25], ["Ru", "4a", 0, 0, 0], ["Br", "24e", 0.2365, 0, 0]], "relaxed_in": "r²SCAN+rVV10", "starting_structure": "a calculated one, made by putting other elements into a structure from the Materials Project or the Crystallography Open Database and relaxing it with the learned potential PET-OMat"}, "ground_state": {"method": "r²SCAN+rVV10", "program": "dft", "energy_above_hull_meV_per_atom": 0, "magnetic_order": "antiferromagnetic"}, "notes_on_the_results": {"notes": ["These values may be far off, even in sign, since it is an insulator whose Ru has 3 of one spin's d orbitals, and 1 of the other's, over 80% full. In a 4d or 5d ion with four d electrons, spin–orbit coupling may really cancel the moment.", "Spin–orbit coupling is added to the collinear state by second variation. In r²SCAN the spin moments within atomic spheres are Ru ±1.43, Br ±0.03 μB. Without spin–orbit coupling, and on a rough k-mesh, the gap is about 0.3 eV.", "The easiest direction comes out as [1 0.14 −1]. Spins along [−0.07 1 0.07] cost 0.67 meV per magnetic atom more, and along [101], the hardest, 8.36. The barrier between the first two is K = 0.36 MJ/m³. The order has less symmetry than the crystal, and this is for the domain whose spins are reversed by the shortest step along [110] and kept by that along [011].", "In meV per magnetic atom, the energy along [−0.07 1 0.07] less that along [1 0.14 −1] is made of +0.67 from spin–orbit coupling in second variation and +0.00 from the dipolar fields of every atom's moment, an anion's too (without a sample's shape). Half the change in each element's spin–orbit energy is Cs −0.02, Ru −0.03, Br +0.65. That splits what two elements cause together equally between them, and would add up to the first part if second order were exact.", "The DFT code's own check of how the spins respond is poor here, so second variation may be far off a self-consistent result.", "The remaining notes are on the crystal's structure and ground state.", "A distortion to a lower symmetry strains the crystal by up to 1.3% and shifts atoms by up to 0.02 Å, which is averaged out in the structure that is given.", "The ground state leaves out spin–orbit coupling, which is strong on Ru, and can change or remove the moments, and with them the order and any gap."]}, "run_times": {"this_property": ["r²SCAN single point with force-theorem magnetic anisotropy, 2 runs (18 atoms, 24 k-points, spin-polarised): 47 s and 6.6 min (192-point k-mesh for the non-self-consistent bands) on 16 vCPUs.", "pymatgen, Ewald sums of magnetic dipoles: 1 s on 4 vCPUs (AMD EPYC).", "Together these used 2.0 vCPU-hours."]}}